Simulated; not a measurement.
{"formula": "Ba11Ta6S26", "space_group": "P1", "property": "effective masses", "method": {"name": "r²SCAN+rVV10 without spin–orbit coupling or phonons, as the bare bands' conductivity masses, averaged over each edge's carriers at 300 K", "program": "The DFT code and BoltzTraP2 26.3.1", "known_error": "In our tests against HSE06 with spin–orbit coupling, r²SCAN's mean masses were 8% off for the electrons of 12 semiconductors and 13% off for the holes of nine, which were mostly too light."}, "notes": ["A carrier's mass is the harmonic mean over directions.", "The distance to the next band is the least at one k-point, among the states within 0.1 eV of the edge.", "Values are capped at 50 mₑ. A heavier mass is only rough, and the interpolation's noise can make it far too light."], "caution": "The crystal's structure or ground state is in some doubt; see the notes after the results.", "values": {"electron_mass_mₑ": 0.61, "electron_masses_by_direction_mₑ": {"at 7° from a": 0.45, "at 7° from b": 0.54, "at 2° from the normal to the ab plane": 1.2}, "electron_density_of_states_mass_mₑ": 0.59, "effective_density_of_conduction_states_at_300_K_per_cm3": 1.1e+19, "conduction_bottom_at": "Γ", "distance_to_the_next_conduction_band_eV": 0.45, "hole_mass_mₑ": 1.3, "hole_masses_by_direction_mₑ": {"at 26° from a": 0.76, "at 4° from [1−10]": 1.1, "normal to the ab plane": "over 50"}, "hole_density_of_states_mass_mₑ": 1.8, "effective_density_of_valence_states_at_300_K_per_cm3": 6e+19, "valence_top_at": "Γ", "distance_to_the_next_valence_band_eV": 0.09}, "structure": {"cell": {"a": 6.818, "b": 11.957, "c": 14.45, "alpha": 82.44, "beta": 75.27, "gamma": 89.51}, "sites": [["Ba", "1a", 0, 0, 0], ["Ba", "1a", 0.0263, 0.3629, 0.7895], ["Ba", "1a", 0.111, 0.727, 0.6099], ["Ba", "1a", 0.2098, 0.431, 0.3925], ["Ba", "1a", 0.3088, 0.7902, 0.2045], ["Ba", "1a", 0.4096, 0.4593, 0.0031], ["Ba", "1a", 0.517, 0.8558, 0.7872], ["Ba", "1a", 0.6229, 0.2204, 0.6118], ["Ba", "1a", 0.7152, 0.9278, 0.3987], ["Ba", "1a", 0.8118, 0.2995, 0.2076], ["Ba", "1a", 0.925, 0.6568, 0.9927], ["Ta", "1a", 0.0559, 0.0342, 0.7307], ["Ta", "1a", 0.1648, 0.0877, 0.4936], ["Ta", "1a", 0.2886, 0.1099, 0.2537], ["Ta", "1a", 0.5615, 0.5311, 0.7287], ["Ta", "1a", 0.6457, 0.5835, 0.4961], ["Ta", "1a", 0.7832, 0.6189, 0.2632], ["S", "1a", -0.0072, 0.8558, 0.8169], ["S", "1a", 0.0134, 0.056, 0.2015], ["S", "1a", 0.0757, 0.5513, 0.178], ["S", "1a", 0.1413, 0.2244, 0.602], ["S", "1a", 0.2186, 0.9393, 0.3829], ["S", "1a", 0.2591, 0.6093, 0.8022], ["S", "1a", 0.2989, 0.0964, 0.8019], ["S", "1a", 0.3142, 0.7951, 0.9966], ["S", "1a", 0.3033, 0.3029, 0.2013], ["S", "1a", 0.3591, 0.9704, 0.5957], ["S", "1a", 0.3614, 0.4805, 0.6018], ["S", "1a", 0.4676, 0.1686, 0.3806], ["S", "1a", 0.4563, 0.6836, 0.3976], ["S", "1a", 0.5068, 0.3509, 0.8088], ["S", "1a", 0.5601, 0.5512, 0.1848], ["S", "1a", 0.5497, 0.0507, 0.1448], ["S", "1a", 0.6262, 0.7233, 0.6022], ["S", "1a", 0.7101, 0.4376, 0.3888], ["S", "1a", 0.7551, 0.6042, 0.816], ["S", "1a", 0.7836, 0.119, 0.8186], ["S", "1a", 0.8062, 0.8035, 0.1854], ["S", "1a", 0.8562, 0.4754, 0.5982], ["S", "1a", 0.8727, 0.9802, 0.6061], ["S", "1a", 0.9357, 0.3933, 0.9979], ["S", "1a", 0.9588, 0.6763, 0.389], ["S", "1a", 0.9509, 0.1826, 0.4073]], "relaxed_in": "r²SCAN+rVV10", "starting_structure": "a calculated one from the Materials Project"}, "ground_state": {"method": "r²SCAN+rVV10", "program": "dft", "energy_above_hull_meV_per_atom": 22, "magnetic_order": "none"}, "notes_on_the_results": {"notes": ["Holes, whose edge lies at Γ: 0.76 mₑ at 26° from a, 1.11 at 4° from [1−10] and 140 normal to the ab plane, with a harmonic mean of 1.35. Their density-of-states mass, with all bands and valleys, is 1.79 mₑ. At the edge's own wavevector, the next band lies 0.18 eV lower. Among the states within 0.1 eV of the edge, that vertical distance falls to about 0.09 eV.", "The remaining notes are on the crystal's structure and ground state.", "The crystal's relaxation moved far from the starting structure.", "At its size, the gap in r²SCAN+rVV10 is typically 20 to 40% too narrow, by our tests, and can be under half the real one."]}, "run_times": {"this_property": ["r²SCAN+rVV10 single point with band energies, 5 runs (43 atoms, 24 k-points): from 74 s (bands at 28 k-points) to 5.1 min (bands at 320 k-points) on 16 vCPUs (Intel Xeon), summing to 20 min.", "BoltzTraP2, band interpolation and Boltzmann transport (43 atoms, 12 bands, 343 irreducible k-points): 6 s on 4 vCPUs (AMD EPYC).", "Together these used 5.3 vCPU-hours."]}}